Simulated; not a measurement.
{"formula": "PbCu2O2", "space_group": "C2/c", "property": "the band gap in LAK, TASK, mTASK or HLE17, semilocal stand-ins for a hybrid", "method": {"name": "a meta-GGA made for gaps, starting from the crystal as relaxed in r²SCAN", "program": "VASP 6.6.1", "settings": {"functional": "TASK"}, "run_in": "TASK", "in_general": "Each meta-GGA is self-consistent on the ground state's structure and magnetic order, without spin–orbit coupling. Against measured gaps, our mean signed errors for s–p semiconductors and for insulators over 4.5 eV were: TASK +0.1 and −0.5 eV, mTASK +0.4 and +0.5, LAK −0.2 and −2.4, HLE17 −0.3 and −1.7, and r²SCAN −0.6 and −2.5. All were low for oxides with empty d shells, and TASK averaged −0.7 in oxides and fluorides. VASP gives the levels, and our own scripts find the band edges. Any check in GPAW calls Libxc through a wrapper of our own for LAK and HLE17, and makes some of its PAW files afresh.", "caveats": ["With Tl, Pb or Bi, TASK's gaps lay 0.9 eV over the measured ones on average in our 15 tests, partly for want of spin–orbit coupling."]}, "notes": ["With Tl, Pb or Bi, TASK's gaps lay 0.9 eV over the measured ones on average in our 15 tests, partly for want of spin–orbit coupling."], "structure": {"cell": {"a": 8.125, "b": 8.349, "c": 6.013, "beta": 132.51}, "sites": [["Pb", "4e", 0, 0.3769, 0.25], ["Cu", "4a", 0, 0, 0], ["Cu", "4c", 0.25, 0.25, 0], ["O", "8f", 0.1709, 0.1803, 0.2074]], "relaxed_in": "r²SCAN", "starting_structure": "a measured one from the Crystallography Open Database"}, "values": {"band_gap_in_TASK_in_eV": 1.32, "excess_of_the_least_direct_gap_over_the_band_gap_in_TASK_in_eV": 0.13}, "notes_on_the_results": {"notes": ["Band gap in TASK, by VASP, on the structure that r²SCAN gave: 1.32 eV, indirect, from the zone-boundary point k = (0.5, 0.5, −0.5) to the zone-boundary point k = (0, 1, 0). The least direct gap is 1.45 eV, at the zone-boundary point k = (0, 1, 0). Here k is in the reciprocal axes of the conventional cell.", "Band gap in r²SCAN itself, by our DFT code in the ground state: 0.85 eV, indirect, from the zone-boundary point k = (0.5, 0.5, −0.5) to the zone-boundary point k = (0, 1, 0)."]}, "run_times": {"this_calculation": ["VASP, TASK ground state and band-edge search (10 atoms, 5×5×5 k-mesh): 10 min on 16 vCPUs (AMD EPYC)."]}}